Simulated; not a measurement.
{"formula": "BaGe6N8", "space_group": "Imm2", "property": "Seebeck coefficient against doping and temperature", "of": {"carriers": "holes"}, "method": {"name": "Boltzmann equation at a constant relaxation time, on HSE06's bands with spin–orbit coupling, as our own script fitted them to its levels and r²SCAN's", "program": "The DFT code and BoltzTraP2 26.3.1", "known_error": "In our only tests with gaps over 1 eV in r²SCAN, on three oxides and TiCoSb, whose gaps reach 2.2 eV, it fell short of all 14 measured coefficients, typically by a third."}, "notes": ["BoltzTraP2 interpolated the bands from 203 k-points that symmetry leaves distinct, and misses further points near the edges by about 2 meV.", "Each mass is that of one parabolic band with as many holes and the same conductivity or Seebeck coefficient.", "The values without an axis are for grains of all orientations side by side.", "While one sign of carrier conducts, the coefficient depends on how the relaxation time changes with energy, and not on its length. The second set of values has scattering in proportion to the density of states, which in doped crystals missed measurements by more, nearly always falling short, and sometimes had the wrong sign.", "Doping only moves the Fermi level in the static crystal's bands, which is crude at 10²¹ per cm³. Phonon drag and polarons are left out, and whether the crystal can be so doped or so heated isn't calculated.", "The remaining notes are on the crystal's structure and ground state.", "The gap in r²SCAN is typically 20 to 30% too narrow, by our tests."], "caution": "Some of these results are doubtful; see the notes after them.", "structure": {"cell": {"a": 8.325, "b": 9.773, "c": 5.105}, "sites": [["Ba", "2a", 0, 0, 0], ["Ge", "4d", 0, 0.3748, 0.4695], ["Ge", "8e", 0.2038, 0.3406, 0.9787], ["N", "4c", 0.2018, 0, 0.5572], ["N", "4d", 0, 0.3113, 0.1279], ["N", "8e", 0.185, 0.3061, 0.622]], "relaxed_in": "r²SCAN", "starting_structure": "a guess, made by putting other elements into another crystal's structure, and relaxing or resizing it with learned potentials"}, "values": {"net_doping_per_cm3": [1e+18, 1e+19, 1e+20, 1e+21], "seebeck_coefficient_microvolt_per_K": {"300 K": [655, 458, 266, 108], "600 K": [747, 549, 352, 163], "900 K": [788, 590, 392, 196]}, "seebeck_coefficient_with_scattering_by_density_of_states_microvolt_per_K": {"300 K": [580, 382, 191, 48], "600 K": [680, 482, 286, 108], "900 K": [737, 538, 341, 152]}, "seebeck_coefficient_by_axis_microvolt_per_K": {"a": {"300 K": [666, 469, 276, 112], "600 K": [749, 550, 353, 160], "900 K": [780, 582, 384, 185]}, "b": {"300 K": [608, 410, 216, 73], "600 K": [728, 530, 335, 171], "900 K": [813, 615, 419, 239]}, "c": {"300 K": [652, 454, 262, 109], "600 K": [758, 560, 364, 181], "900 K": [812, 614, 416, 225]}}, "conductivity_over_relaxation_time_1e18_per_ohm_m_s": {"300 K": [0.018, 0.18, 1.8, 15], "600 K": [0.014, 0.14, 1.3, 12], "900 K": [0.01, 0.1, 1.0, 9.3]}, "conductivity_over_relaxation_time_by_axis_1e18_per_ohm_m_s": {"a": {"300 K": [0.041, 0.41, 4.0, 37], "600 K": [0.032, 0.32, 3.2, 28], "900 K": [0.024, 0.24, 2.4, 21]}, "b": {"300 K": [0.0093, 0.092, 0.84, 4.3], "600 K": [0.0049, 0.049, 0.47, 3.7], "900 K": [0.0038, 0.038, 0.38, 3.4]}, "c": {"300 K": [0.0054, 0.054, 0.52, 4.2], "600 K": [0.004, 0.04, 0.4, 3.6], "900 K": [0.0033, 0.033, 0.33, 3.1]}}, "fermi_level_below_the_valence_band_top_eV": {"300 K": [-0.13, -0.07, -0.01, 0.08], "600 K": [-0.33, -0.21, -0.09, 0.05], "900 K": [-0.55, -0.37, -0.19, 0.0]}, "conductivity_mass_in_electron_masses": {"300 K": [1.5, 1.5, 1.6, 1.9], "600 K": [2.1, 2.1, 2.1, 2.4], "900 K": [2.7, 2.7, 2.8, 3.0]}, "seebeck_mass_in_electron_masses": {"300 K": [3.5, 3.5, 3.6, 4.0], "600 K": [3.6, 3.6, 3.6, 3.4], "900 K": [3.3, 3.3, 3.2, 3.1]}, "highest_power_factor_over_relaxation_time_1e10_W_per_m_K2_s": {"300 K": 19, "600 K": 31, "900 K": 36}, "doping_at_that_power_factor_per_cm3": {"300 K": 6e+20, "600 K": 8e+20, "900 K": 1e+21}, "seebeck_coefficient_at_that_power_factor_microvolt_per_K": {"300 K": 138, "600 K": 178, "900 K": 196}, "gap_of_these_bands_eV": 4.19}, "ground_state": {"method": "r²SCAN", "program": "dft", "energy_above_hull_meV_per_atom": 0, "magnetic_order": "none"}, "notes_on_the_results": {"notes": ["The bands are r²SCAN's, corrected by a fit to HSE06's own levels at 52 k-points. Near the edges the fit misses a point that is left out of it by about 13 meV, on average.", "The bands have a gap of 4.19 eV, against a gap of 3.44 eV in r²SCAN with spin–orbit coupling.", "Within 0.3 eV of their top, the valence bands have maxima at the zone-boundary point k = (0.5, 0.5, 0) (2 valleys), at the zone-boundary point k = (0, 0.5, 0.5) (2 valleys, 0.10 eV lower) and at the zone-boundary point k = (0, 0.5, 0.5) (2 valleys, 0.24 eV lower). Here k is in the reciprocal axes of the conventional cell. Valleys with a barrier of under 15 meV between them count as one.", "The highest power factor is sought among the dopings of 10¹⁷ to 10²¹ per cm³ that give the coefficient the carriers' own sign, and leave the Fermi level within 0.5 eV of the gap. At 900 K it is still rising at one of those limits."]}, "run_times": {"this_property": ["r²SCAN+SOC single point with band energies, 7 runs (15 atoms, 45 k-points): from 11 s (bands at 4 k-points) to 34 s (bands at 86 k-points) on 16 vCPUs (AMD EPYC), summing to 2.6 min.", "Gaussian-process model of a hybrid's correction to the bands, 4 runs: 2 to 3 s each on 4 vCPUs (AMD EPYC), summing to 9 s.", "HSE06+SOC single point with band energies, 3 runs (15 atoms, 24 k-points, light settings): from 2.6 min to 3.1 min (both of those: bands at 12 k-points) on 16 vCPUs (AMD EPYC), summing to 8.5 min.", "BoltzTraP2, band interpolation and Boltzmann transport (15 atoms, 18 bands, 203 irreducible k-points): 9 s on 4 vCPUs (AMD EPYC).", "BoltzTraP2, band interpolation and search for valleys (15 atoms, 18 bands, 203 irreducible k-points): 4 s on 4 vCPUs (AMD EPYC).", "Together these used 3.0 vCPU-hours."]}}